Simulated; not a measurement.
{"step": "CH2CCHCCH* → CH2CCHCC* + H*", "face": "ScSi(010)", "about": "Part of a network of reactions for the thermal atomic layer deposition of ScSi on itself. The slab was cut from the crystal at rev-vdW-DF2's lattice (a = 3.975, b = 9.870, c = 3.658 Å), and is 7.6 Å thick, with its lowest 50% of atoms held and Sc and Si outermost. In rev-vdW-DF2 it had the lowest surface energy of 26 endings of 9 low-index faces that aren't polar, each in its smallest cell, at chemical potentials midway between those of the film's equilibria with its two neighbouring solids. In rev-vdW-DF2's tests of this slab with Cl, CO and an adatom, a finer k-mesh than the energies' moved an energy of adsorption by up to 0.01 eV (0.6%), a wider cell (where the site was the same) by 0.007 eV (0.3%), and more held layers by 0.02 eV (1.1%), where the percentages are of those energies' mean size. Its low work function can bring the program's warning of density in the vacuum, but 7.5 Å more vacuum moved the energies of HN(CH₃)₂, CH₃ and Br by at most 0.001 eV (0.1% of their binding).", "method": "Plane-wave PAW DFT in our DFT code. rev-vdW-DF2 made the structures and vibrations, from starts that learned potentials proposed, and r²SCAN+rVV10, optB88-vdW and RPBE are single points on those structures. optB88-vdW is close kin to rev-vdW-DF2, so their agreement shows little, and RPBE has no dispersion, so it binds large fragments too weakly. A star marks what is adsorbed. Each fragment is alone in its cell on a clean face, where a film that grows is crowded and rough. Energies are electronic, with no zero-point energy unless they say so. The slab is Sc32Si32, with its lowest 32 atoms held, in a cell of 1.16 nm² by 25 Å, with a dipole correction. Its k-mesh is 2×2 shifted for structures and 3×3 for energies, which are extrapolated from a Gaussian smearing of 0.2 eV. Each energy had a search for lower electronic states. rev-vdW-DF2's also tested for a magnet, and the other methods have spin only where it found one. Wavenumbers are with the slab held still, so by the reduced mass the stretch of a bond to one of its atoms is too low, by up to about half where that atom is much the lighter. Reactants and products are each at their lowest found, and apart, from runs that aren't among those timed here. Free molecules and solids were relaxed in rev-vdW-DF2 too, in cells and meshes of their own, and each method has one cutoff for them and the slab. Atoms count as bonded within 1.22 times the sum of their covalent radii plus 0.1 Å, and hollows of different stacking aren't told apart.", "search": "The learned potential PET-MAD began 18 scans and 40 guesses with the bonds half made, and refined the lowest, which it also tried at 24 other places. Another learned potential climbed from 32 copies of the lowest tops. DFT tried 4 of the lowest paths, and a lower one may exist. Moves between sites and conformers are taken to be faster than the step. One calculator jumped between all these structures, which is the likely cause of any warning on its trajectory's energy.", "known_errors": ["Against 15 barriers of small molecules on Ru, Rh, Ir and NiAl, derived from measurements (three are those of functionals that match molecular beams, one of them RPBE), the mean absolute error was 0.41 eV (46% of the mean size) in rev-vdW-DF2, 0.50 (55%) in r²SCAN+rVV10, 0.35 (39%) in optB88-vdW and 0.16 (18%) in RPBE. On average rev-vdW-DF2 put the 7 from the gas 0.56 eV (77%) too low, the 5 splittings on the surface 0.29 eV (31%) too low and the 3 recombinations 0.28 eV (22%) too high. In rev-vdW-DF2, 29 differences between them of over 0.2 eV (0.87 on average) were 58% off, and 86% had the right sign. So rev-vdW-DF2 missed our pass mark (0.2 eV and 25%, with differences under 50% off and 85% right in sign). RPBE met it. Trends between faces are barely tested. No measured case had a halogen, a precursor or a large ligand, or was on Mo or a silicide.", "A random 162 steps were searched again on PET-MAD alone, about three times as hard and from another seed. In rev-vdW-DF2 its top was over 0.1 eV lower (about 14% of a typical barrier) in 24, and that much higher in 11. Only 10 of the lower ones were converged saddles that lead to the products, and those were at most 0.5 eV lower.", "As a test of the program alone, VASP made r²SCAN+rVV10 single points on the same structures for 1099 steps of smaller fragments without spin. Its barriers differed from our DFT code's by a mean 0.004 eV (0.6% of their mean size), and by at most 0.03."], "outcome": "The top is a saddle that was converged on DFT's forces, with a negative curvature along its mode. DFT relaxations from its two sides gave the structures before and after it. Those could stop at 0.05 eV/Å, so either may be a shelf and no true minimum.", "top_above_the_reactants_eV": {"rev-vdW-DF2": 1.52, "r²SCAN+rVV10": 1.61, "optB88-vdW": 1.48, "RPBE": 1.51, "range": "0.13 eV, 8% of their mean size (0.13 eV without RPBE)"}, "top_above_the_free_molecule_eV": {"rev-vdW-DF2": -2.11, "r²SCAN+rVV10": -2.21, "optB88-vdW": -2.14, "RPBE": -0.79, "range": "1.42 eV, 78% of their mean size (0.10 eV without RPBE)", "signs": "agree"}, "reaction_energy_eV": {"rev-vdW-DF2": 0.5, "r²SCAN+rVV10": 0.47, "optB88-vdW": 0.4, "RPBE": 0.42, "range": "0.10 eV, 22% of their mean size (0.10 eV without RPBE)", "signs": "agree"}, "rates": {"about": "By transition-state theory, at kT/h over the highest in free energy of the top and the two sides, with no tunnelling, diffusion or count of equivalent paths. Where two fragments meet, a constant is per site, and is to be multiplied by both coverages. The adsorbate's atoms vibrate harmonically on a rigid slab, with imaginary modes and those under 50 cm⁻¹ raised to that, which understates the entropy of what is loosely bound.", "°C": [200, 300, 400], "forward": {"rev-vdW-DF2_zero_point_change_to_the_top_eV": -0.19, "rev-vdW-DF2_prefactor_over_the_top_at_300_°C_per_s": "2.7e+13", "log10_rate_constant_per_s": {"rev-vdW-DF2": [-0.9, 1.7, 3.5], "r²SCAN+rVV10": [-1.8, 0.9, 2.9], "optB88-vdW": [-0.5, 2.0, 3.8], "RPBE": [-0.8, 1.8, 3.6], "range": [1.3, 1.1, 0.9], "range_without_RPBE": [1.3, 1.1, 0.9]}}, "backward": {"rev-vdW-DF2_zero_point_change_to_the_top_eV": -0.04, "rev-vdW-DF2_prefactor_over_the_top_at_300_°C_per_s": "1.6e+13", "log10_rate_constant_per_s": {"rev-vdW-DF2": [2.8, 4.6, 6.0], "r²SCAN+rVV10": [1.6, 3.7, 5.1], "optB88-vdW": [2.1, 4.1, 5.5], "RPBE": [2.0, 4.0, 5.4], "range": [1.2, 0.9, 0.9], "range_without_RPBE": [1.2, 0.9, 0.9]}}, "from_the_gas": {"about": "Of an ideal gas that is trapped at every collision, and then either leaves or takes this step, on 15 sites a nm².", "collisions_per_site_and_s_at_10_Pa": [10000.0, 9200.0, 8500.0], "log10_chance_per_collision": {"rev-vdW-DF2": [0.0, 0.0, 0.0], "r²SCAN+rVV10": [0.0, 0.0, 0.0], "optB88-vdW": [0.0, 0.0, 0.0], "RPBE": [0.0, 0.0, 0.0], "range": [0.0, 0.0, 0.0], "range_without_RPBE": [0.0, 0.0, 0.0]}}}, "in_rev-vdW-DF2": {"apart": {"CH2CCHCCH*": "C to 2 Sc and 1 Si (×2); C to 2 Sc; C to 1 Sc", "CH2CCHCC*": "C to 2 Sc and 1 Si; C to 2 Sc (×2); C to 1 Sc (×2)", "H*": "H to 2 Sc"}, "along_the_path": {"before": {"eV_against_the_top_on_the_structures_mesh": -0.94, "parting_C1–H2_Å": 1.12, "bonded": "C to 2 Sc and 1 Si; C to 2 Sc (×2); C to 1 Sc (×2)"}, "top": {"eV_against_the_top_on_the_structures_mesh": 0.0, "parting_C1–H2_Å": 1.78, "bonded": "C to 2 Sc and 1 Si; H to 2 Sc; C to 2 Sc (×2); C to 1 Sc (×2)"}, "after": {"eV_against_the_top_on_the_structures_mesh": -0.32, "parting_C1–H2_Å": 2.56, "bonded": "C to 2 Sc and 1 Si; H to 2 Sc and 1 Si; C to 2 Sc (×2); C to 1 Sc (×2)"}}, "at_the_top": {"bonds_to_the_slab_Å": {"C1–Si(s)": [1.98], "C1–Sc(s)": [2.19, 2.38], "H2–Sc(s)": [2.04, 2.19], "C3–Sc(s)": [2.45, 2.77], "C4–Sc(s)": [2.42], "C6–Sc(s)": [2.41, 2.43], "C7–Sc(s)": [2.7]}, "own_bonds_Å": {"C1–C3": 1.36, "C3–C4": 1.4, "C4–H5": 1.1, "C4–C6": 1.45, "C6–C7": 1.34, "C7–H8": 1.11, "C7–H9": 1.1}, "bader_charge_e": -2.51, "bader_charges_e": {"C1": -1.05, "H2": -0.34, "C3": -0.38, "C4": -0.17, "H5": 0.02, "C6": -0.44, "C7": -0.15, "H8": -0.03, "H9": 0.03}, "work_function_eV": {"clean": 2.93, "with_it": 3.42}, "d_band_centre_of_the_bonded_atoms_when_clean_eV": 1.38, "largest_move_of_a_slab_atom_Å": 0.37, "wavenumbers_cm-1": "831i 94 142 196 202 234 262 299 391 414 531 564 648 671 702 858 921 1031 1053 1084 1236 1393 1451 1564 2880 3012 3015", "structure_Å": "C1 0.00 0.00 1.04; H2 -0.62 -1.67 1.08; C3 1.09 0.45 1.73; C4 2.08 -0.33 2.33; H5 2.82 0.09 3.03; C6 2.07 -1.74 1.99; C7 1.94 -2.84 2.74; H8 2.12 -3.85 2.32; H9 1.65 -2.83 3.80; Si(s) 0.61 -0.46 -0.79; Sc(s) 0.38 2.17 0.14; Sc(s) -1.93 -0.45 0.10; Sc(s) 0.93 -2.98 0.24; Sc(s) 3.16 -0.56 0.19"}}, "notes": ["No barrier was sought between the gas and its adsorbed state."], "run_times": ["a search for a fragment's poses with the learned potential PET-MAD (73 atoms): 484 s on 16 vCPUs (AMD EPYC).", "a search for a step's saddles with the learned potential PET-MAD (73 atoms): 691 s on 16 vCPUs (Intel Xeon).", "rev-vdW-DF2 search for a saddle and its ends in our DFT code, with the learned potential PET-MAD choosing the steps, 2 runs (73 atoms): 691 to 1,082 s each on 16 vCPUs (Intel Xeon).", "rev-vdW-DF2 relaxation of a slab in our DFT code (64 atoms): 66 s on 16 vCPUs (Intel Xeon).", "rev-vdW-DF2 single point on a slab in our DFT code, with a search for lower electronic states, 3 runs (64 to 73 atoms): 26 to 365 s each on 16 vCPUs (AMD EPYC, Intel Xeon).", "r²SCAN+rVV10 single point on a slab in our DFT code, with a search for lower electronic states, 2 runs (64 to 73 atoms): 99 to 369 s each on 16 vCPUs (AMD EPYC, Intel Xeon).", "optB88-vdW single point on a slab in our DFT code, with a search for lower electronic states, 2 runs (64 to 73 atoms): 34 to 81 s each on 16 vCPUs (AMD EPYC, Intel Xeon).", "RPBE single point on a slab in our DFT code, with a search for lower electronic states, 2 runs (64 to 73 atoms): 48 to 65 s each on 16 vCPUs (Intel Xeon).", "searches for saddles and their ends with a learned potential, and not DFT (73 atoms): 26 s on one shared H100.", "rev-vdW-DF2 force constants of an adsorbate by finite differences in our DFT code, 2 runs (73 atoms): 1,097 to 1,940 s each on 16 vCPUs (Intel Xeon)."]}